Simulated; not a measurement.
{"film": "amorphous Al₃O₃N", "gas": "NH₃", "bond": "Al–N", "reaction": "Al–N + NH₃ → Al–NH₂ + H–N", "method": "Plane-wave PAW DFT in VASP 6.6.1, at Γ, in fixed periodic cells with one molecule and no spin. The learned potential PET-MAD, with D3(BJ), proposed paths from each bond's roomiest sides, chose the bonds that DFT repeats, and chose the optimiser's steps. r²SCAN+rVV10 converged every minimum and saddle on its own forces at 400 eV, and relaxed down both sides of each saddle. Vibrations, and the energies that an outcome or a doubt quotes, are also at those settings. The other energies are single points at those structures, at 600 eV and with harder PAW datasets for most non-metals, in r²SCAN+rVV10, r²SCAN, rev-vdW-DF2 and PBE0-D3(BJ), of which the last three may prefer other structures. The top and the products were also tried as a triplet and with opposed spins, in r²SCAN+rVV10.", "cells": "The film is modelled by 6 periodic cells, with no surface, which were chosen from 12 for a low energy and a wide gap. First the learned potential PET-MAD-S 1.6 quenched them from the melt at a median of about 60 K/ps, with springs to keep hot anions from pairing. r²SCAN, in an earlier build of our DFT code, then aged each by keeping whichever of over 100 local disturbances lowered it, and r²SCAN+rVV10 relaxed it to zero stress. This record uses 3 of them, with their atoms relaxed again in VASP.", "atoms_in_a_cell": {"Al": 48, "N": 16, "O": 48}, "check_against_measurements": "These reactions missed our check against the literature, which is thin, and covers only H₂O and H₂ at Si–O, Ge–O, Si–Si and Si–N. With zero-point energies, r²SCAN+rVV10's lowest energies of reaction were 0.5 to 1.6 eV under four measured enthalpies, in silica, a sodium silicate and amorphous silicon, with one sign right. That mean error of 1.1 eV, or 530% of their size, misses both our first mark of 35% and the looser 0.3 eV that replaced it. Looking afterwards, we found each measured value between our lowest and typical ones, so these quickly made cells' most strained bonds are probably weaker than those that such measurements see. Only two of three measured orders were right, as H₂ came out harder to free from silicon than from its nitride. Two barriers met their mark of 25% on average, which says little: H₂'s release from silicon was 36% too high, and SiO₂'s typical barrier for H₂O matched a value that a model only extrapolates from the growth of cracks.", "known_errors": "In 14 such reactions of small molecules, all four functionals put the top too low against CCSD(T), by 0.16 to 0.23 eV on average (12 to 18%). So their agreement doesn't bound the error, and a rate may be 10³ to 10⁴ times too high at 25 °C, though tunnelling would raise the true one. Their energies of reaction were 0.03 to 0.05 eV off (4 to 8%). At 26 bonds in films, none of them a sulphide or selenide, our second DFT code agreed in r²SCAN+rVV10 to about 0.01 eV (1 to 2%). So did a 2×2×2 mesh, but for In₂O₃ and silicon's Si–Si, where it was 0.05 to 0.08 eV higher (3 to 13%). The search can miss the molecule's lowest pose near a bond, which leaves a barrier too low. The rest is by the learned potential. In a cell twice as wide, tops moved by 0.05 eV on average (3%) and products by 0.08 eV (13%), mostly down. The choice of random bonds leaves a typical value unsure by about 0.2 eV (11% of a top, and 27% of an energy of reaction), and a lowest value depends on these cells' few most strained bonds. The search is less sure in a film with a metal. In three of six such cases, twice the effort found a top or products 0.3 to 0.4 eV lower (about half the lowest values' mean size). It moved medians by up to 0.4 eV (45% of their mean size) for H₂O, and by up to 1.9 eV (160%) for HBr in Al₂O₃, so a large molecule's typical values in a dense film mean little.", "definitions": "The molecule H–Y splits across one of the film's bonds M–X, to give M–Y and X–H. Here M is Al, X is N, and Y is the molecule's N. At a metal, Y usually ends among several cations, of which M is only one and needn't be the nearest, so a film's different bonds can give much the same products. Energies over the free gas include the strain of making room in a cell of fixed volume, which a surface would spare, and which can outweigh the bonds' own energies in a dense film or for a large molecule. The molecule reacts alone, inside the film. A second molecule, a surface, a charge or a radical can lower the barrier greatly. Other reactions, as where H goes to an atom that isn't bonded to M, weren't searched, and may be easier or end lower. These products too may lie lower once they have moved further apart. The top is the path's highest saddle, and the barrier counts from the lowest minimum found before it, which is usually the intact molecule near the bond or bound to M. Its way through the film to that minimum isn't included, and may be the slower step. The potential also proposed other forms of the molecule and of the products near the path's two ends, and the ways between those and the path weren't followed. The energy of reaction is that of the products' lowest form found. Where the film relaxed lower once the gas was taken away, energies count from that. Rates are for one bond, by harmonic transition-state theory, with no tunnelling or back reaction. Only the molecule, M, X and X's own H vibrate, none more softly than 60 cm⁻¹. A prefactor goes with the barrier as given, and so holds the zero-point term. The rate at 1 bar is the rate once there times the chance that a molecule is there, in equilibrium with an ideal gas, and free energies have each gas at 1 bar. The film needn't last at these temperatures.", "search": "The cells have 192 such bonds. The potential searched 24 at random, and 24 more whose tops or products were their cell's lowest in a quicker look at the rest. At the random ones it found a saddle at 19, products that didn't last at 2, the molecule falling apart once it was put there at 2 and other bonds reacting too or instead at 1. Those counts aren't DFT's.", "summary_eV": {"the lowest top over the free gas": {"r²SCAN+rVV10": 1.1, "r²SCAN": 1.39, "rev-vdW-DF2": 1.35, "PBE0-D3(BJ)": 0.95, "note": "Of the 5 bonds studied, the molecule splits at another bond first at 1."}, "the barrier at the bond with the lowest top": {"r²SCAN+rVV10": 0.05, "r²SCAN": 0.03, "rev-vdW-DF2": 0.06, "PBE0-D3(BJ)": 0.07, "note": "Of the 5 bonds studied, the molecule splits at another bond first at 1."}, "the lowest energy of reaction": {"r²SCAN+rVV10": -1.05, "r²SCAN": -0.71, "rev-vdW-DF2": -0.9, "PBE0-D3(BJ)": -1.08, "note": "M and X stay bonded."}, "a typical top over the free gas": {"r²SCAN+rVV10": 3.39, "r²SCAN": 3.68, "rev-vdW-DF2": 3.65, "PBE0-D3(BJ)": 3.21, "note": "It's over 2 bonds. Of the 3 typical bonds studied, the molecule splits at another bond first at 1. M and X stay bonded at 1 of them. A doubt at one of them: With the gas taken from the path's start, the film relaxes to a form 0.17 eV over its first, so energies over the bare film may be too high by as much, and the barrier off by as much."}, "a typical barrier": {"note": "None is given at a metal, where it would mostly measure dragging a bound molecule from another cation to a crowded bond."}, "a typical energy of reaction": {"r²SCAN+rVV10": 1.8, "r²SCAN": 2.09, "rev-vdW-DF2": 2.07, "PBE0-D3(BJ)": 1.6, "note": "It's over 3 bonds. M and X stay bonded at 1 of them. A doubt at one of them: With the gas taken from the path's start, the film relaxes to a form 0.17 eV over its first, so energies over the bare film may be too high by as much, and the barrier off by as much."}}, "methods_agree_on": {"the sign of the lowest energy of reaction": true, "the sign of a typical energy of reaction": true, "the order of the bonds' tops": true, "the order of their energies of reaction": false}, "bonds": [{"cell": 2, "atoms_M_and_X": [3, 53], "chosen_for": "a low top and low products", "outcome": "The path has one saddle. The molecule rests on another atom than M, and the barrier includes its move from there, where it may split more easily. The products' lowest form is 1.07 eV under the path's own end. M and X stay bonded in the products.", "over_the_free_gas_and_the_bare_film_eV": {"before the top": {"r²SCAN+rVV10": 0.4, "r²SCAN": 0.7, "rev-vdW-DF2": 0.68, "PBE0-D3(BJ)": 0.24}, "top": {"r²SCAN+rVV10": 1.25, "r²SCAN": 1.57, "rev-vdW-DF2": 1.49, "PBE0-D3(BJ)": 1.18}, "products": {"r²SCAN+rVV10": -1.05, "r²SCAN": -0.71, "rev-vdW-DF2": -0.9, "PBE0-D3(BJ)": -1.08}}, "barrier_eV": {"r²SCAN+rVV10": 0.85, "r²SCAN": 0.86, "rev-vdW-DF2": 0.82, "PBE0-D3(BJ)": 0.94}, "r²SCAN+rVV10": {"zero-point_energies_to_add_eV": {"before the top": 0.15, "top": 0.02, "products": 0.14}, "top's_imaginary_wavenumber_with_the_rest_of_the_film_held_per_cm": 1210, "bare_film": {"M's_neighbours_Å": "O 1.78, O 1.83, N 1.88, O 1.93, O 1.98", "X's_neighbours_Å": "Al 1.83, Al 1.86, Al 1.88, Al 1.99", "angles_at_X_from_M_degrees": [89, 109, 110], "distances_Å": {"M–X": 1.88}, "Bader_charges": {"M": 2.49, "X": -2.37}, "gap_at_Γ_eV": {"r²SCAN+rVV10": 3.76, "PBE0-D3(BJ)": 5.47}}, "before the top": {"distances_Å": {"M–X": 1.89, "M–Y": 2.85, "Y–H": 1.03, "X–H": 3.26}, "Bader_charges": {"M": 2.48, "X": -2.35, "Y": -1.5, "H": 0.5}, "Y's_neighbours_Å": "H 1.02, H 1.03, H 1.04, Al 1.87", "other_bonds_changed": {"made": {"Al–O": 2, "Al–N(Y)": 1}, "parted": {"Al–O": 1}}, "gap_at_Γ_eV": {"r²SCAN+rVV10": 3.84, "PBE0-D3(BJ)": 5.55}}, "top": {"distances_Å": {"M–X": 1.94, "M–Y": 2.45, "Y–H": 1.32, "X–H": 1.38}, "Bader_charges": {"M": 2.5, "X": -2.19, "Y": -1.53, "H": 0.41}, "other_bonds_changed": {"made": {"Al–O": 2, "Al–N(Y)": 1}, "parted": {"Al–O": 1}}, "gap_at_Γ_eV": {"r²SCAN+rVV10": 3.92, "PBE0-D3(BJ)": 5.63}}, "products": {"distances_Å": {"M–X": 1.99, "M–Y": 1.97, "Y–H": 2.65, "X–H": 1.02}, "Bader_charges": {"M": 2.5, "X": -1.98, "Y": -1.63, "H": 0.38}, "Y's_neighbours_Å": "H 1.02, H 1.02, Al 1.85, Al 1.97", "other_bonds_changed": {"made": {"Al–O": 7, "Al–N(Y)": 1}, "parted": {"Al–O": 6, "Al–N(X)": 1}}, "gap_at_Γ_eV": {"r²SCAN+rVV10": 3.84, "PBE0-D3(BJ)": 5.55}}, "atoms_about_M_at_the_top_Å": "Al(M) 0.00 0.00 0.00; O 1.22 0.73 1.06; O 0.00 -1.44 1.10; H(H) -0.47 1.14 -1.42; O 1.45 -0.74 -1.03; N(X) -0.96 -0.12 -1.68; O -1.67 0.86 0.64; N(Y) -0.14 2.29 -0.86; Al 1.35 -0.77 2.08; Al -2.55 0.54 -0.93; O -2.50 -1.59 0.08; H -1.10 2.62 -1.01; Al -1.74 -2.25 -1.41; H 0.39 2.70 -1.64; Al 0.15 -0.31 -3.17; Al 0.01 3.41 0.65; O 2.71 2.10 -0.85; O 1.57 0.86 -3.10; O -2.74 2.20 -1.93; O -2.39 -2.05 -3.03; O -0.14 3.02 -3.49; Al -1.78 3.34 -3.03; N 0.40 5.09 -0.01", "rates": {"25 °C": {"log10_prefactor_per_s": 14.9, "log10_rate_once_there_per_s": 0.5, "log10_rate_at_1_bar_per_s": -16.8, "its_range_over_the_methods": [-22.1, -15.5], "free_energy_of_reaction_eV": -0.44}, "400 °C": {"log10_prefactor_per_s": 13.8, "log10_rate_once_there_per_s": 7.5, "log10_rate_at_1_bar_per_s": -5.1, "its_range_over_the_methods": [-7.5, -4.6], "free_energy_of_reaction_eV": 0.22}, "900 °C": {"log10_prefactor_per_s": 13.5, "log10_rate_once_there_per_s": 9.9, "log10_rate_at_1_bar_per_s": -1.0, "its_range_over_the_methods": [-2.3, -0.7], "free_energy_of_reaction_eV": 1.06}}}}, {"cell": 2, "atoms_M_and_X": [8, 61], "chosen_for": "being typical", "outcome": "By DFT, the molecule splits at another bond first, so only these products are given, as DFT relaxed them from the potential's.", "over_the_free_gas_and_the_bare_film_eV": {"products": {"r²SCAN+rVV10": 1.79, "r²SCAN": 2.08, "rev-vdW-DF2": 2.02, "PBE0-D3(BJ)": 1.6}}, "r²SCAN+rVV10": {"zero-point_energies_to_add_eV": {"products": 0.2}, "bare_film": {"M's_neighbours_Å": "O 1.81, O 1.84, O 1.87, N 2.04, O 2.05", "X's_neighbours_Å": "Al 1.88, Al 1.92, Al 1.97, Al 2.04", "angles_at_X_from_M_degrees": [108, 117, 124], "distances_Å": {"M–X": 2.04}, "Bader_charges": {"M": 2.5, "X": -2.35}, "gap_at_Γ_eV": {"r²SCAN+rVV10": 3.76, "PBE0-D3(BJ)": 5.47}}, "products": {"distances_Å": {"M–X": 3.1, "M–Y": 1.93, "Y–H": 2.25, "X–H": 1.02}, "Bader_charges": {"M": 2.48, "X": -1.94, "Y": -1.68, "H": 0.34}, "Y's_neighbours_Å": "H 1.01, H 1.02, Al 1.93, Al 1.93, Al 2.53", "other_bonds_changed": {"made": {"Al–N(Y)": 1}}, "gap_at_Γ_eV": {"r²SCAN+rVV10": 3.79, "PBE0-D3(BJ)": 5.49}}, "atoms_about_M_in_the_products_Å": "Al(M) 0.00 0.00 0.00; O -1.47 -0.30 -0.97; O -1.25 0.65 1.24; O 0.42 -1.29 1.30; O 0.97 -0.23 -1.63; N(Y) 0.55 1.85 -0.04; H(H) 2.12 0.32 0.46; H 0.24 2.29 0.82; H 1.54 2.01 -0.19; Al -2.27 1.16 -0.17; N(X) 2.84 0.93 0.82; Al 0.01 3.09 -1.42; N -1.77 2.84 -0.74; Al 2.15 2.33 1.86; O 1.67 2.58 -2.11; O 0.67 2.37 2.80; O 2.14 0.04 3.29; Al 3.66 -0.24 2.06; Al 4.18 0.78 -0.52; O 2.14 3.95 0.96; O 4.93 -0.40 0.59; O 3.53 2.93 2.75; O 5.10 2.26 -0.56", "rates": {"25 °C": {"free_energy_of_reaction_eV": 2.46}, "400 °C": {"free_energy_of_reaction_eV": 3.16}, "900 °C": {"free_energy_of_reaction_eV": 4.06}}}}, {"cell": 2, "atoms_M_and_X": [17, 58], "chosen_for": "being typical", "outcome": "The path has one saddle. The barrier counts from another minimum of the molecule's, which lies 0.26 eV under the path's start. The molecule rests on another atom than M, and the barrier includes its move from there, where it may split more easily. The products' lowest form is 0.55 eV under the path's own end. M and X stay bonded in the products.", "over_the_free_gas_and_the_bare_film_eV": {"before the top": {"r²SCAN+rVV10": 1.87, "r²SCAN": 2.19, "rev-vdW-DF2": 2.0, "PBE0-D3(BJ)": 1.71}, "top": {"r²SCAN+rVV10": 3.35, "r²SCAN": 3.66, "rev-vdW-DF2": 3.54, "PBE0-D3(BJ)": 3.21}, "products": {"r²SCAN+rVV10": 1.88, "r²SCAN": 2.19, "rev-vdW-DF2": 2.06, "PBE0-D3(BJ)": 1.71}}, "barrier_eV": {"r²SCAN+rVV10": 1.48, "r²SCAN": 1.47, "rev-vdW-DF2": 1.54, "PBE0-D3(BJ)": 1.5}, "r²SCAN+rVV10": {"zero-point_energies_to_add_eV": {"before the top": 0.16, "top": 0.04, "products": 0.11}, "top's_imaginary_wavenumber_with_the_rest_of_the_film_held_per_cm": 319, "bare_film": {"M's_neighbours_Å": "O 1.78, N 1.84, N 1.85, N 1.91", "X's_neighbours_Å": "Al 1.82, Al 1.87, Al 1.89, Al 1.91", "angles_at_X_from_M_degrees": [87, 113, 114], "distances_Å": {"M–X": 1.91}, "Bader_charges": {"M": 2.43, "X": -2.39}, "gap_at_Γ_eV": {"r²SCAN+rVV10": 3.76, "PBE0-D3(BJ)": 5.47}}, "before the top": {"distances_Å": {"M–X": 1.93, "M–Y": 3.79, "Y–H": 1.02, "X–H": 3.17}, "Bader_charges": {"M": 2.43, "X": -2.38, "Y": -1.54, "H": 0.44}, "Y's_neighbours_Å": "H 1.02, H 1.03, H 1.04, Al 1.93", "other_bonds_changed": {"made": {"Al–N(Y)": 1}, "parted": {"Al–O": 1}}, "gap_at_Γ_eV": {"r²SCAN+rVV10": 3.66, "PBE0-D3(BJ)": 5.37}}, "top": {"distances_Å": {"M–X": 2.09, "M–Y": 2.13, "Y–H": 1.51, "X–H": 1.15}, "Bader_charges": {"M": 2.44, "X": -2.18, "Y": -1.56, "H": 0.41}, "other_bonds_changed": {"made": {"Al–N(Y)": 1}}, "gap_at_Γ_eV": {"r²SCAN+rVV10": 3.9, "PBE0-D3(BJ)": 5.61}}, "products": {"distances_Å": {"M–X": 2.06, "M–Y": 1.93, "Y–H": 3.45, "X–H": 1.05}, "Bader_charges": {"M": 2.44, "X": -2.14, "Y": -1.69, "H": 0.48}, "Y's_neighbours_Å": "H 1.01, H 1.03, Al 1.93, Al 1.96, Al 2.51", "other_bonds_changed": {"made": {"Al–N(Y)": 1, "Al–N": 1}, "parted": {"Al–N": 1}}, "gap_at_Γ_eV": {"r²SCAN+rVV10": 3.81, "PBE0-D3(BJ)": 5.51}}, "atoms_about_M_at_the_top_Å": "Al(M) 0.00 0.00 0.00; H(H) -0.22 0.50 1.72; O -1.63 -0.72 0.43; N -0.55 0.38 -1.73; N 1.78 -0.46 -0.24; N(X) -0.56 1.52 1.32; N(Y) 0.40 -0.87 1.90; H -0.13 -1.70 1.66; Al -2.27 0.58 1.49; Al 2.28 -0.56 1.52; Al 0.89 1.41 -2.29; Al -2.24 1.21 -1.44; O 1.71 2.22 -0.85; H 0.15 -0.74 2.88; Al -0.79 -1.20 -2.61; Al 1.89 -1.97 -1.21; Al -1.12 3.11 0.33; O 1.93 0.84 2.60; Al 0.62 1.96 2.73; N -3.25 1.42 0.15; O 0.28 4.18 0.51; N 3.07 -2.19 2.05; O 0.08 -2.54 3.65; O -0.02 1.40 4.25; Al 1.76 -2.94 3.10", "rates": {"25 °C": {"log10_prefactor_per_s": 14.7, "log10_rate_once_there_per_s": -10.4, "log10_rate_at_1_bar_per_s": -52.7, "its_range_over_the_methods": [-57.8, -50.2], "free_energy_of_reaction_eV": 2.46}, "400 °C": {"log10_prefactor_per_s": 13.8, "log10_rate_once_there_per_s": 2.7, "log10_rate_at_1_bar_per_s": -21.0, "its_range_over_the_methods": [-23.3, -19.9], "free_energy_of_reaction_eV": 3.12}, "900 °C": {"log10_prefactor_per_s": 13.6, "log10_rate_once_there_per_s": 7.2, "log10_rate_at_1_bar_per_s": -10.1, "its_range_over_the_methods": [-11.4, -9.5], "free_energy_of_reaction_eV": 3.95}}}}, {"cell": 2, "atoms_M_and_X": [26, 62], "chosen_for": "being typical", "outcome": "The path has one saddle. The barrier counts from another minimum of the molecule's, which lies 0.83 eV under the path's start. The molecule rests on another atom than M, and the barrier includes its move from there, where it may split more easily. With the rest of the film held, the reacting atoms have no unstable vibration at the top, so their softest stands in for it, and any rate is rougher. The products' lowest form is 0.36 eV under the path's own end.", "over_the_free_gas_and_the_bare_film_eV": {"before the top": {"r²SCAN+rVV10": 1.48, "r²SCAN": 1.77, "rev-vdW-DF2": 1.76, "PBE0-D3(BJ)": 1.26}, "top": {"r²SCAN+rVV10": 3.43, "r²SCAN": 3.71, "rev-vdW-DF2": 3.77, "PBE0-D3(BJ)": 3.21}, "products": {"r²SCAN+rVV10": 1.72, "r²SCAN": 1.99, "rev-vdW-DF2": 2.12, "PBE0-D3(BJ)": 1.48}}, "barrier_eV": {"r²SCAN+rVV10": 1.95, "r²SCAN": 1.94, "rev-vdW-DF2": 2.01, "PBE0-D3(BJ)": 1.95}, "r²SCAN+rVV10": {"zero-point_energies_to_add_eV": {"before the top": 0.21, "top": 0.06, "products": 0.15}, "bare_film": {"M's_neighbours_Å": "O 1.77, O 1.80, N 1.87, N 1.92", "X's_neighbours_Å": "Al 1.88, Al 1.90, Al 1.92, Al 1.97", "angles_at_X_from_M_degrees": [100, 101, 113], "distances_Å": {"M–X": 1.92}, "Bader_charges": {"M": 2.44, "X": -2.4}, "gap_at_Γ_eV": {"r²SCAN+rVV10": 3.76, "PBE0-D3(BJ)": 5.47}}, "before the top": {"distances_Å": {"M–X": 1.93, "M–Y": 3.01, "Y–H": 1.02, "X–H": 2.84}, "Bader_charges": {"M": 2.44, "X": -2.38, "Y": -1.46, "H": 0.4}, "Y's_neighbours_Å": "H 1.02, H 1.02, H 1.02, Al 1.89", "other_bonds_changed": {"made": {"Al–O": 2, "Al–N(Y)": 1}, "parted": {"Al–O": 3}}, "gap_at_Γ_eV": {"r²SCAN+rVV10": 3.94, "PBE0-D3(BJ)": 5.67}}, "top": {"distances_Å": {"M–X": 2.15, "M–Y": 2.21, "Y–H": 1.54, "X–H": 1.11}, "Bader_charges": {"M": 2.46, "X": -2.15, "Y": -1.59, "H": 0.39}, "other_bonds_changed": {"made": {"Al–O": 2, "Al–N(Y)": 1}, "parted": {"Al–O": 3}}, "gap_at_Γ_eV": {"r²SCAN+rVV10": 3.91, "PBE0-D3(BJ)": 5.63}}, "products": {"distances_Å": {"M–X": 3.14, "M–Y": 1.88, "Y–H": 3.85, "X–H": 1.04}, "Bader_charges": {"M": 2.45, "X": -2.01, "Y": -1.68, "H": 0.41}, "Y's_neighbours_Å": "H 1.02, H 1.04, Al 1.88, Al 1.88", "other_bonds_changed": {"made": {"Al–N(Y)": 1, "Al–O": 4}, "parted": {"Al–O": 4}}, "gap_at_Γ_eV": {"r²SCAN+rVV10": 3.72, "PBE0-D3(BJ)": 5.48}}, "atoms_about_M_at_the_top_Å": "Al(M) 0.00 0.00 0.00; O 1.22 1.24 0.39; O 0.60 -0.01 -1.72; N 0.27 -1.44 1.16; H(H) -1.79 0.58 -0.14; N(X) -1.66 1.08 0.84; N(Y) -1.74 -0.46 -1.27; H -1.54 0.01 -2.16; O 2.74 -0.83 -0.83; Al 0.88 -2.86 0.05; Al -1.50 2.65 -0.26; O -1.07 2.14 -1.94; N 0.23 -2.61 -1.64; H -2.77 -0.46 -1.30; Al -1.66 -2.39 -1.28; Al -3.16 -0.30 0.85; N -2.64 -2.10 0.44; Al -1.57 1.34 2.96; O -2.21 0.56 -3.75; O -2.91 -2.43 -2.53; O -4.65 0.32 0.01; Al -2.91 -1.06 -3.80", "rates": {"25 °C": {"log10_prefactor_per_s": 15.5, "log10_rate_once_there_per_s": -17.4, "log10_rate_at_1_bar_per_s": -54.1, "its_range_over_the_methods": [-59.9, -50.5], "free_energy_of_reaction_eV": 2.34}, "400 °C": {"log10_prefactor_per_s": 14.3, "log10_rate_once_there_per_s": -0.3, "log10_rate_at_1_bar_per_s": -21.7, "its_range_over_the_methods": [-24.3, -20.1], "free_energy_of_reaction_eV": 3.03}, "900 °C": {"log10_prefactor_per_s": 14.0, "log10_rate_once_there_per_s": 5.6, "log10_rate_at_1_bar_per_s": -10.5, "its_range_over_the_methods": [-12.0, -9.6], "free_energy_of_reaction_eV": 3.9}}}, "doubts": ["Some of these results are doubtful; see the notes after them."], "notes_on_the_results": {"doubts": ["With the gas taken from the path's start, the film relaxes to a form 0.17 eV over its first, so energies over the bare film may be too high by as much, and the barrier off by as much."]}}, {"cell": 3, "atoms_M_and_X": [46, 63], "chosen_for": "a low top", "outcome": "The path has one saddle. The barrier counts from another minimum of the molecule's, which lies 0.02 eV under the path's start. The molecule rests on another atom than M, and the barrier includes its move from there, where it may split more easily. With the final settings and zero-point energies next to no barrier is left, so it has no rate. The products' lowest form is 0.47 eV under the path's own end.", "over_the_free_gas_and_the_bare_film_eV": {"before the top": {"r²SCAN+rVV10": 1.05, "r²SCAN": 1.36, "rev-vdW-DF2": 1.29, "PBE0-D3(BJ)": 0.88}, "top": {"r²SCAN+rVV10": 1.1, "r²SCAN": 1.39, "rev-vdW-DF2": 1.35, "PBE0-D3(BJ)": 0.95}, "products": {"r²SCAN+rVV10": 0.09, "r²SCAN": 0.38, "rev-vdW-DF2": 0.38, "PBE0-D3(BJ)": -0.11}}, "barrier_eV": {"r²SCAN+rVV10": 0.05, "r²SCAN": 0.03, "rev-vdW-DF2": 0.06, "PBE0-D3(BJ)": 0.07}, "r²SCAN+rVV10": {"zero-point_energies_to_add_eV": {"before the top": 0.19, "top": 0.03, "products": 0.19}, "top's_imaginary_wavenumber_with_the_rest_of_the_film_held_per_cm": 490, "bare_film": {"M's_neighbours_Å": "O 1.77, N 1.92, N 1.93, N 2.04", "X's_neighbours_Å": "Al 1.83, Al 1.92, Al 1.93, Al 2.04", "angles_at_X_from_M_degrees": [107, 110, 112], "distances_Å": {"M–X": 2.04}, "Bader_charges": {"M": 2.42, "X": -2.37}, "gap_at_Γ_eV": {"r²SCAN+rVV10": 3.9, "PBE0-D3(BJ)": 5.61}}, "before the top": {"distances_Å": {"M–X": 2.09, "M–Y": 3.46, "Y–H": 1.02, "X–H": 3.49}, "Bader_charges": {"M": 2.42, "X": -2.35, "Y": -1.41, "H": 0.46}, "Y's_neighbours_Å": "H 1.02, H 1.02, H 1.02, Al 1.92", "other_bonds_changed": {"made": {"Al–N(Y)": 1, "Al–O": 1}, "parted": {"Al–O": 2}}, "gap_at_Γ_eV": {"r²SCAN+rVV10": 3.48, "PBE0-D3(BJ)": 5.16}}, "top": {"distances_Å": {"M–X": 3.49, "M–Y": 1.84, "Y–H": 1.24, "X–H": 1.3}, "Bader_charges": {"M": 2.43, "X": -2.21, "Y": -1.56, "H": 0.46}, "other_bonds_changed": {"made": {"Al–O": 1}, "parted": {"Al–O": 1}}, "gap_at_Γ_eV": {"r²SCAN+rVV10": 3.65, "PBE0-D3(BJ)": 5.32}}, "products": {"distances_Å": {"M–X": 3.51, "M–Y": 1.89, "Y–H": 3.37, "X–H": 1.02}, "Bader_charges": {"M": 2.43, "X": -2.0, "Y": -1.72, "H": 0.38}, "Y's_neighbours_Å": "H 1.02, H 1.03, Al 1.89, Al 1.98", "other_bonds_changed": {"made": {"Al–N(Y)": 1, "Al–O": 1}}, "gap_at_Γ_eV": {"r²SCAN+rVV10": 4.12, "PBE0-D3(BJ)": 5.83}}, "atoms_about_M_at_the_top_Å": "Al(M) 0.00 0.00 0.00; O -1.39 0.56 0.91; N(Y) -0.54 -0.89 -1.51; N 0.49 -1.57 0.87; N 1.16 1.37 -0.52; H(H) -1.50 -0.18 -1.86; H 0.11 -0.85 -2.28; H -0.83 -1.87 -1.51; Al 2.04 -0.84 1.63; Al -1.26 -2.44 0.78; Al 2.70 0.53 -0.92; O 1.84 0.97 2.02; Al 1.44 2.36 1.08; O -1.42 2.46 -1.12; O -2.76 -1.94 -0.16; N(X) -2.57 0.40 -2.33; Al -3.40 -0.98 -1.54; Al -3.06 1.94 -1.53; O -0.05 -0.65 -4.01; Al -1.56 0.39 -3.89; O -4.98 -0.53 -0.85; O -3.85 -2.19 -2.69; O -2.39 -1.02 -4.61; O -5.18 0.08 -3.64", "rates": {"25 °C": {"free_energy_of_reaction_eV": 0.76}, "400 °C": {"free_energy_of_reaction_eV": 1.47}, "900 °C": {"free_energy_of_reaction_eV": 2.37}}}}], "run_times": ["r²SCAN+rVV10 relaxation of the film alone, in VASP, 3 runs (112 atoms): 139 to 190 s each on 16 vCPUs (AMD EPYC).", "a search for the reaction's paths with the learned potential PET-MAD and D3(BJ), 3 runs (116 atoms): 5,322 to 8,663 s each on 8 vCPUs (AMD EPYC).", "r²SCAN+rVV10 search for the saddle and its two sides, in VASP, with the learned potential PET-MAD choosing the steps, 5 runs (116 atoms): 833 to 7,642 s each on 16 vCPUs (AMD EPYC).", "r²SCAN+rVV10 relaxation of the products, in VASP, with the learned potential PET-MAD choosing the steps, 5 runs (116 atoms): 116 to 176 s each on 16 vCPUs (AMD EPYC).", "single points in r²SCAN+rVV10, then rev-vdW-DF2, then r²SCAN, then PBE0-D3(BJ), in VASP, 16 runs (4 to 116 atoms): 165 to 1,654 s each on 16 vCPUs (AMD EPYC, Intel Xeon).", "r²SCAN+rVV10 vibrations of the reacting atoms, by finite differences, in VASP, 18 runs (112 to 116 atoms): 420 to 2,817 s each on 16 vCPUs (AMD EPYC, Intel Xeon).", "r²SCAN+rVV10 single points with no spin, opposed spins and as a triplet, in VASP, 9 runs (116 atoms): 427 to 1,562 s each on 16 vCPUs (AMD EPYC, Intel Xeon).", "r²SCAN+rVV10 relaxation of the film once the gas is taken out, in VASP, with the learned potential PET-MAD choosing the steps, 5 runs (112 atoms): 255 to 584 s each on 16 vCPUs (AMD EPYC, Intel Xeon).", "r²SCAN+rVV10 relaxation and vibrations of the free gas, in VASP (4 atoms): 650 s on 16 vCPUs (Intel Xeon)."]}